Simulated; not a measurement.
{"formula": "Cs3HIBr", "space_group": "P2_1/m", "property": "refractive index and optical absorption", "method": {"name": "r²SCAN+rVV10 by independent particles, moved to HSE06's gap, without excitons, local fields, phonons or spin–orbit coupling", "program": "dft", "known_error": "In our tests on 54 crystals with direct gaps over 1.2 eV, it missed the refractive index measured below the gap by 3% on average, while Abbe numbers were about a quarter too high, and absorption near the edge was often only half the measured."}, "notes": ["If p, d or f levels of I form a band edge, spin–orbit coupling mixes them, which can brighten a weak or forbidden transition, though not one that parity forbids.", "The onsets share the error of HSE06's gap. In our tests on 150 semiconductors to which it gave 1 to 4 eV, HSE06 missed the measured gap by 0.3 eV on average, and was up to about 1 eV too narrow in ionic ones.", "The remaining notes are on the crystal's structure and ground state.", "The gap in r²SCAN+rVV10 is typically 20 to 30% too narrow, by our tests."], "values": {"refractive_index_at_long_wavelengths": 1.7, "electronic_permittivity": 2.9, "refractive_index_at_589_nm": 1.74, "refractive_index_at_589_nm_by_polarisation": {"at 5° from c": 1.73, "along b": 1.74, "nearly perpendicular to the bc plane": 1.75}, "birefringence_at_long_wavelengths": 0.012, "birefringence_at_589_nm": 0.013, "abbe_number": 26, "onset_of_direct_absorption_at_1_per_μm_eV": 4.23, "onset_above_band_gap_eV": 0.41, "onset_of_direct_absorption_at_10_per_μm_eV": 4.91, "direct_absorption_at_589_nm_per_μm": 0, "efficiency_of_an_ideal_solar_cell_0.5_μm_thick_by_direct_absorption_percent": 0.0}, "structure": {"cell": {"a": 8.509, "b": 5.465, "c": 11.296, "beta": 102.89}, "sites": [["Cs", "2e", 0.0291, 0.25, 0.1573], ["Cs", "2e", 0.1912, 0.25, 0.5544], ["Cs", "2e", 0.5457, 0.25, 0.1994], ["H", "2e", 0.8786, 0.25, 0.3605], ["I", "2e", 0.6862, 0.25, 0.6696], ["Br", "2e", 0.2524, 0.25, 0.9136]], "relaxed_in": "r²SCAN+rVV10", "starting_structure": "a calculated one from the Alexandria database"}, "ground_state": {"method": "r²SCAN+rVV10", "program": "dft", "energy_above_hull_meV_per_atom": 42, "magnetic_order": "none"}, "notes_on_the_results": {"notes": ["Every transition is moved up by 0.66 eV, which makes the least direct gap 4.07 eV, as in HSE06. The band gap in HSE06 is 3.81 eV, and without phonons nothing is absorbed between the two.", "The transition across r²SCAN+rVV10's least direct gap, at Γ, is forbidden or nearly so: its Kane energy 2|p|²/m is under 0.01 eV. The first transition at that point whose mean Kane energy is 1 eV or more lies 1.49 eV higher.", "The polarisations' onsets lie close together: their spread, from where one reaches 1 per μm to where all do, is 0.04 eV.", "Up to 11 eV, the mean ε₂, smoothed by 0.1 eV, has a peak of 3.8 at 7.0 eV."]}, "run_times": {"this_property": ["HSE06 single point with band energies (12 atoms, 12 k-points, bands at 7 k-points): 32 s on 16 vCPUs (Intel Xeon).", "r²SCAN+rVV10 single point with independent-particle optics (12 atoms, 36 k-points, 18-point k-mesh for the optics, 137 bands, k·p interpolation between the k-points): 98 s on 4 vCPUs (Intel Xeon).", "r²SCAN+rVV10 single point with independent-particle optics (12 atoms, 36 k-points, 1 k-point for the optics, 33 empty bands): 64 s on 4 vCPUs (Intel Xeon).", "Together these used 19 vCPU-minutes."]}}